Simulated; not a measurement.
{"formula": "TaS2", "space_group": "R3m", "property": "relaxed structure and formation energy", "method": {"name": "r²SCAN+rVV10", "program": "dft", "known_error": "On layered crystals in our tests, it missed measured formation enthalpies by 0.08 eV per atom and volumes by 1.9% on average."}, "notes": ["A learned potential took the relaxation's first steps, and DFT finished it. No distortion of lower symmetry was looked for, except any that an order of spins or orbitals brings, so the crystal may be unstable against one.", "The values with spin–orbit coupling rest on a further run, with no atom moved and the spins started along c. All the others leave it out.", "The hull is built from a list of measured and predicted phases of these elements, in the same method. Most of those were relaxed by a learned potential and then loosely by DFT, which in a few left the potential's cell as it was.", "In our tests the cohesive energies of 22 transition metals missed by 0.4 eV per atom on average, and a compound carries its elements' errors in proportion.", "A label such as S1 counts that element's sites, in the structure's order.", "The formation energy is relative to bcc Ta and orthorhombic S₈.", "The relaxed crystal is itself among the listed phases, one from the Materials Project.", "Its gap is called direct or indirect in the zone of the magnetic cell, which is 4 times as large as the crystal's primitive cell and folds its bands.", "The magnetic orders were compared without spin–orbit coupling, which is strong on Ta, and can change which is lowest.", "r²SCAN+rVV10 can choose the wrong magnetic order, or give one to a crystal that really has none."], "caution": "Some of these results are doubtful; see the notes after them.", "values": {"formation_energy_eV_per_atom": -1.213, "energy_above_hull_meV_per_atom": 0, "cohesive_energy_eV_per_atom": 6.04, "band_gap_eV": 0.11, "gap_is_direct": false, "least_direct_gap_eV": 0.25, "density_g_per_cm3": 6.91, "volume_Å3_per_atom": 19.64, "magnetic_order": "antiferromagnetic", "kind_of_order_is_decided_in_this_method": true, "net_moment_μB_per_formula_unit": 0.0, "formation_energy_with_spin_orbit_eV_per_atom": -1.208, "band_gap_with_spin_orbit_eV": 0.0, "dimensions_of_bonding": 2, "is_polar": true, "nearest_neighbours_Å": {"Ta–S": 2.47}, "neighbours": {"Ta": "6 S at 2.47 Å and 6 Ta at 3.32 Å [TaS₆ trigonal prism]", "S1": "3 Ta at 2.47 Å", "S2": "3 Ta at 2.47 Å"}, "lowest_mixture_of_other_formulas": [{"formula": "Ta27S50", "space_group": "P1", "share_of_atoms": 0.828, "formation_energy_eV_per_atom": -1.245, "structure_is_from": "the Materials Project"}, {"formula": "TaS3", "space_group": "P2_1/m", "share_of_atoms": 0.172, "formation_energy_eV_per_atom": -0.964, "structure_is_from": "the Materials Project"}], "energy_above_that_mixture_meV_per_atom": -17}, "measured": ["Measured on TaS2 (phase not stated): cohesive energy 5.87 eV per atom.", "Measured on TaS2 (hexagonal, P63/mmc): density 6.86 g/cm³.", "Measured on TaS2 (2s, P63/mmc): density 6.93 g/cm³ (x-ray).", "Measured on TaS2 (hexagonal): density 6.86 g/cm³ (298 K).", "Measured on TaS2 (phase not stated): formation enthalpy -84.6 kcal/mol (298 K).", "Measured on TaS2 (phase not stated): formation enthalpy -84.6 kcal/mol, or -1.22 eV/atom (298 K).", "Measured on TaS2 (hexagonal): formation enthalpy -354 kJ/mol (298 K).", "Measured on TaS2 (Fmm2): volume 35.06 Å³/atom (diffraction)."], "structure": {"cell": {"a": 3.323, "c": 18.478}, "sites": [["Ta", "3a", 0, 0, 0], ["S", "3a", 0, 0, 0.2491], ["S", "3a", 0, 0, 0.4178]], "relaxed_in": "r²SCAN+rVV10", "before_relaxation": {"source": "a calculated one from the Materials Project", "space_group": "R3m", "cell": {"a": 3.338, "c": 18.985}, "sites": [["Ta", "3a", 0, 0, 0], ["S", "3a", 0, 0, 0.2517], ["S", "3a", 0, 0, 0.4151]]}}, "notes_on_the_results": {"notes": ["The strongest bonds, judged by their lengths, form layers, and the shortest contact between those is S–S at 3.60 Å.", "Another structure of this formula, a measured one (COD 9007815) in space group P6_3/mmc, lies 4 meV per atom above the crystal, which counts as a tie, and has nearly the same volume.", "In its magnetic order, a distortion shifts atoms by up to 0.01 Å, which is averaged out in the structure that is given.", "With spin–orbit coupling it has no gap, as the valence and conduction bands touch.", "Calculated moments can open a gap as narrow as this crystal's in one that is really a metal, as r²SCAN's do in TaSe₂, though a real gap may also be wider."]}, "run_times": {"relaxation_and_ground_state": ["r²SCAN+rVV10 single point, 6 runs: from 3 s (3 atoms, 864 k-points, light settings) to 2.5 min (6 atoms, 432 k-points, spin-polarised, light settings) on 4 vCPUs, summing to 4.4 min.", "r²SCAN+rVV10 single point, 4 runs (spin-polarised, light settings): from 22 s (6 atoms, 432 k-points) to 47 s (12 atoms, 256 k-points) on 16 vCPUs, summing to 2.1 min.", "r²SCAN+rVV10 relaxation, 5 runs (spin-polarised): from 42 s (3 atoms, 722 k-points, 10 steps) to 3.8 min (12 atoms, 1,200 k-points, 2 steps) on 16 vCPUs, summing to 10 min.", "r²SCAN+rVV10 single point with band energies, 4 runs (12 atoms, 1,200 k-points, spin-polarised): from 3.1 min (bands at 170 k-points) to 3.3 min (bands at 61 k-points) on 16 vCPUs, summing to 13 min.", "r²SCAN+rVV10+SOC single point with band energies (12 atoms, 54 k-points, bands at 15 k-points): 80 s on 16 vCPUs (Intel Xeon).", "Together these used 7.4 vCPU-hours."]}}